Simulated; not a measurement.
{"formula": "CaFe2AsN", "space_group": "Cmcm", "property": "orbital make-up of the electronic states", "method": {"name": "r²SCAN, with Löwdin's projections of the states", "program": "our DFT code", "known_error": "In our tests on 61 crystals, our DFT code and VASP agreed within 0.05 eV on a centre and 1 point on a share nine times in ten, but another choice of orbitals often changes a share by 10 to 60% of itself, and typically moves a centre by 0.1 eV, or by 0.3 for an early metal's d and 0.7 for a metal's p."}, "notes": ["Our DFT code projects the states on free atoms' orbitals, made orthogonal by Löwdin's method, and our own script averages over energy, so counts and shares are approximate.", "A shell's centre is the mean energy of the middle 80% of its filled states, over all its element's atoms, and its marks are the means around their 10% and 90% points. Its count includes its share of the bonds, so a formally empty shell has one too.", "What a shell has below the lowest energy that is counted, as in the 2s bands of N, O and F, is left out, so its count can be short.", "Energies are from the Fermi level, and states are counted down to −12 eV, or −17 for As 4s. A shell may have gaps between its marks, so its centre is a mean and needn't be a level. Weight in a distant band can pull a mark far out, and the centre too.", "Densities of states are of both spins, and are converged to about 5%, except beside narrow peaks and in dips. Those at the Fermi level are averaged over about 0.1 eV, so beside a steep edge they take in its tail.", "The rest of the states lies in shells that aren't named, such as most elements' outer s, or in no orbital, as between the atoms. Most metals' empty p shells aren't projected on, so their neighbours' counts and shares take in part of that weight.", "The empty d shell of Ca is projected on for the shares, and not for the counts.", "The d shell of Ca is wide enough to take in part of the neighbours' states, so its weight at the Fermi level can be too high.", "The remaining notes are on the crystal's structure and ground state.", "r²SCAN can give a metal moments that are too large, or that the real one lacks, and can choose the wrong order."], "caution": "The crystal's structure or ground state is in some doubt; see the notes after the results.", "structure": {"cell": {"a": 3.627, "b": 10.995, "c": 7.214}, "sites": [["Ca", "4c", 0, 0.4635, 0.25], ["Fe", "8f", 0, 0.1623, 0.049], ["As", "4c", 0, 0.7349, 0.25], ["N", "4a", 0, 0, 0]], "relaxed_in": "r²SCAN", "starting_structure": "a calculated one from the Alexandria database"}, "values": {"filled_shells": {"Fe 3d": {"electrons_per_atom": 6.6, "centre_eV": -3.12, "lower_mark_eV": -5.4, "upper_mark_eV": -1.0}, "As 4s": {"electrons_per_atom": 1.6, "centre_eV": -12.28, "lower_mark_eV": -12.9, "upper_mark_eV": -8.8}, "As 4p": {"electrons_per_atom": 4.2, "centre_eV": -4.31, "lower_mark_eV": -6.3, "upper_mark_eV": -1.4}, "N 2p": {"electrons_per_atom": 4.5, "centre_eV": -3.99, "lower_mark_eV": -5.8, "upper_mark_eV": -1.6}}, "states_at_the_fermi_level_per_eV_per_atom": 0.064, "mean_states_per_eV_per_atom_in_ranges_from_the_fermi_level": {"−1.5 to 0 eV": 0.49, "−0.3 to 0 eV": 0.28, "0 to 0.3 eV": 0.15, "0 to 1.5 eV": 0.6}, "shares_at_the_fermi_level_percent": {"Fe 3d": 74, "N 2p": 8, "Ca 3d": 5, "As 4p": 4, "As 4s": 1, "the rest": 7}, "states_at_the_fermi_level_per_eV_per_atom_of_its_element": {"Ca 3d": 0.017, "Fe 3d": 0.12, "As 4s": 0.002, "As 4p": 0.014, "N 2p": 0.026}}, "ground_state": {"method": "r²SCAN", "program": "our DFT code", "energy_above_hull_meV_per_atom": 0, "magnetic_order": "antiferromagnetic"}, "notes_on_the_results": {"notes": ["Within 1.5 eV of the Fermi level the density of states, per eV and atom and averaged over about 0.1 eV, is highest (1.20) at the upper end of that range. Within 1.5 eV of the Fermi level it is lowest (0.058) at +0.05 eV.", "The remaining notes are on the crystal's structure and ground state.", "The ground state's bands, in r²SCAN, touch or overlap only slightly, and that functional can close a real gap."]}, "run_times": {"this_property": ["Our DFT code, r²SCAN single point with density of states, 2 runs (20 atoms, 96 k-points, 972-point k-mesh for the density of states, spin-polarised): 2.0 to 2.2 min each on 16 vCPUs (AMD EPYC).", "Of these, the runs added for the analysis of the shells (methods run: r²SCAN) used 36 vCPU-minutes.", "Of these, the runs added for the analysis of the Fermi level (methods run: r²SCAN) used 32 vCPU-minutes.", "A calculation may also rest on runs that weren't added for it."]}}